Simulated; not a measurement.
{"material": "amorphous Ga₀.₆Al₀.₄O₁.₅ on 3C-SiC", "family": "amorphous insulators on silicon, germanium and other cubic channels", "design": {"channel": "3C-SiC", "host": "Ga", "guest": "Al", "share": 0.4, "nitrogen": 0}, "what": "one periodic stack of amorphous Ga₀.₆Al₀.₄O₁.₅ and 3C-SiC(001), with two interfaces", "formula": "Al16Ga24C60O80Si70", "method": "A stack is periodic, with two abrupt interfaces on 3C-SiC(001), and has no native oxide, interlayer, hydrogen or fixed charge. Both of the channel's faces end in Si. The insulator has just enough extra anions to take the electrons of the faces' cut bonds. The insulator was melted and quenched between the faces by the learned potential PET-MAD, with every mass set to 25 u, under restraints that keep the channel whole, its back bonds free of anions, the anions apart and the film unpolarised. Then r²SCAN relaxed it for up to about eight steps at one k-point, with the channel's inner planes held, and lined up the two sides by the potentials at their atoms. The insulator's edges are medians over 6 cells of the glass alone, which PET-MAD quenched and r²SCAN relaxed. They are from PBE0 with 1/ε∞ of exact exchange, in one snapshot of PET-MAD's zero-point and 300 K vibrations. The channel's edges are HSE06's at r²SCAN's lattice, with the valence edge raised as spin–orbit coupling raises r²SCAN's. The code is our DFT code, but for the channel's lattice and spin–orbit shift and the glass's ε∞, which are VASP's.", "check_against_measurements": {"summary": "This method failed its check, against internal photoemission from one group on 12 channels and photoemission from seven groups on silicon. Between channels, a change in the insulator's conduction edge over the channel's valence edge was 0.68 eV off (root mean square), where 0.5 was allowed and predicting no change gives 0.70. A change of insulator was 0.69 eV off for electrons, against 0.64, and 0.87 for holes, against 0.92. Without silica, both were about twice as far off as predicting no change. Against internal photoemission, the conduction edges of insulators other than silica lay 0.5 eV too low on silicon, on average, and 0.5 eV too high on germanium. Barriers for holes were 0.7 eV too high on average, and Al₂O₃'s and HfO₂'s on silicon 0.9 to 2.3 eV too high. Nine of the alloy channels weren't compared, SiGe among them. The channel's gap, which the barrier for electrons subtracts, is unchecked, as are the density, the permittivity and the bonds.", "properties": {}}, "caveats": ["The potential feels no long-range field, and it sets where the ions near the interface end up, and so the interface's dipole. Melting eight pairs again in r²SCAN moved their mean barriers by up to 0.7 eV, and the standard errors leave that out.", "A stack has a gap if r²SCAN gives it over 0.3 eV at its one k-point. The others are averaged in, and the mean is unsound if they are the majority.", "By our own rule, a cell is partly crystallised if its cations' strongest Bragg peak is over half a perfect crystal's. Glassy ones have 0.15 to 0.4 of it, and some lie between.", "The hybrid's gaps of these glasses can miss those of real films by about 2 eV either way. Silica's is 9.9 eV against a measured 8.9 (Afanas'ev and Stesmans, 2000)."], "this_stack": {"electron_barrier_ev": 0.937, "hole_barrier_ev": 2.226, "r2scan_gap_at_one_k_point_ev": 2.662}, "mean_of_all_stacks": {"electron_barrier_ev": 0.498, "hole_barrier_ev": 2.665, "percent_with_a_gap": 100.0}, "partly_crystallised": false, "strongest_bragg_peak_of_the_cations": 0.207, "mean_atom_of_the_channel_faces": {"bonds_to_insulator_anions": 2.0, "bonds_to_insulator_cations": 0.0, "bonds_along_the_face": 0.0, "share_with_under_four_bonds": 0.0}, "largest_force_left_ev_angstrom": 0.088, "quench_ps": 14.7, "structure_from_learned_potential": {"lattice_angstrom": [[8.708, 4.354, 0.0], [-4.354, 8.708, 0.0], [0.0, 0.0, 30.826]], "sites_fractional": [["Si", 0.0228, 0.0035, 0.4259], ["Si", 0.2978, 0.0983, 0.4178], ["Si", 0.2094, 0.4036, 0.4194], ["Si", 0.4856, 0.4979, 0.4199], ["Si", 0.3911, 0.7969, 0.418], ["Si", 0.6671, 0.9028, 0.4289], ["Si", 0.5681, 0.2057, 0.4271], ["Si", 0.9309, 0.3004, 0.4274], ["Si", 0.7794, 0.5852, 0.4318], ["Si", 0.1146, 0.7083, 0.4245], ["C", 0.2516, 0.2514, 0.3852], ["C", 0.3483, 0.9488, 0.3846], ["C", 0.4451, 0.6482, 0.3853], ["C", 0.5435, 0.3488, 0.3871], ["C", 0.6455, 0.0556, 0.3919], ["C", 0.7501, 0.7516, 0.3964], ["C", 0.8487, 0.4464, 0.3932], ["C", 0.9548, 0.1491, 0.3907], ["C", 0.0537, 0.8525, 0.3891], ["C", 0.15, 0.555, 0.3879], ["Si", 0.0994, 0.2001, 0.3522], ["Si", 0.1979, 0.8995, 0.3514], ["Si", 0.2969, 0.5999, 0.3512], ["Si", 0.3997, 0.2997, 0.351], ["Si", 0.5011, 0.0016, 0.3525], ["Si", 0.6011, 0.6996, 0.354], ["Si", 0.7, 0.3973, 0.3544], ["Si", 0.7998, 0.1008, 0.3555], ["Si", 0.8994, 0.8008, 0.3561], ["Si", 0.9975, 0.5015, 0.3544], ["C", 0.15, 0.05, 0.3178], ["C", 0.45, 0.15, 0.3178], ["C", 0.35, 0.45, 0.3178], ["C", 0.65, 0.55, 0.3178], ["C", 0.55, 0.85, 0.3178], ["C", 0.85, 0.95, 0.3178], ["C", 0.75, 0.25, 0.3178], ["C", 0.05, 0.35, 0.3178], ["C", 0.95, 0.65, 0.3178], ["C", 0.25, 0.75, 0.3178], ["Si", 0.0, 0.0, 0.2825], ["Si", 0.3, 0.1, 0.2825], ["Si", 0.2, 0.4, 0.2825], ["Si", 0.5, 0.5, 0.2825], ["Si", 0.4, 0.8, 0.2825], ["Si", 0.7, 0.9, 0.2825], ["Si", 0.6, 0.2, 0.2825], ["Si", 0.9, 0.3, 0.2825], ["Si", 0.8, 0.6, 0.2825], ["Si", 0.1, 0.7, 0.2825], ["C", 0.25, 0.25, 0.2472], ["C", 0.35, 0.95, 0.2472], ["C", 0.45, 0.65, 0.2472], ["C", 0.55, 0.35, 0.2472], ["C", 0.65, 0.05, 0.2472], ["C", 0.75, 0.75, 0.2472], ["C", 0.85, 0.45, 0.2472], ["C", 0.95, 0.15, 0.2472], ["C", 0.05, 0.85, 0.2472], ["C", 0.15, 0.55, 0.2472], ["Si", 0.1, 0.2, 0.2119], ["Si", 0.2, 0.9, 0.2119], ["Si", 0.3, 0.6, 0.2119], ["Si", 0.4, 0.3, 0.2119], ["Si", 0.5, 1.0, 0.2119], ["Si", 0.6, 0.7, 0.2119], ["Si", 0.7, 0.4, 0.2119], ["Si", 0.8, 0.1, 0.2119], ["Si", 0.9, 0.8, 0.2119], ["Si", 1.0, 0.5, 0.2119], ["C", 0.15, 0.05, 0.1766], ["C", 0.45, 0.15, 0.1766], ["C", 0.35, 0.45, 0.1766], ["C", 0.65, 0.55, 0.1766], ["C", 0.55, 0.85, 0.1766], ["C", 0.85, 0.95, 0.1766], ["C", 0.75, 0.25, 0.1766], ["C", 0.05, 0.35, 0.1766], ["C", 0.95, 0.65, 0.1766], ["C", 0.25, 0.75, 0.1766], ["Si", 0.0, 0.0, 0.1412], ["Si", 0.3, 0.1, 0.1412], ["Si", 0.2, 0.4, 0.1412], ["Si", 0.5, 0.5, 0.1412], ["Si", 0.4, 0.8, 0.1412], ["Si", 0.7, 0.9, 0.1412], ["Si", 0.6, 0.2, 0.1412], ["Si", 0.9, 0.3, 0.1412], ["Si", 0.8, 0.6, 0.1412], ["Si", 0.1, 0.7, 0.1412], ["C", 0.25, 0.25, 0.1059], ["C", 0.35, 0.95, 0.1059], ["C", 0.45, 0.65, 0.1059], ["C", 0.55, 0.35, 0.1059], ["C", 0.65, 0.05, 0.1059], ["C", 0.75, 0.75, 0.1059], ["C", 0.85, 0.45, 0.1059], ["C", 0.95, 0.15, 0.1059], ["C", 0.05, 0.85, 0.1059], ["C", 0.15, 0.55, 0.1059], ["Si", 0.0984, 0.1999, 0.0715], ["Si", 0.2004, 0.8998, 0.0718], ["Si", 0.3023, 0.6017, 0.0699], ["Si", 0.3999, 0.3017, 0.0719], ["Si", 0.498, 0.002, 0.0725], ["Si", 0.5955, 0.7002, 0.0692], ["Si", 0.7026, 0.4006, 0.0688], ["Si", 0.8029, 0.0982, 0.0723], ["Si", 0.8984, 0.7951, 0.0706], ["Si", 0.9947, 0.4974, 0.0687], ["C", 0.1497, 0.0494, 0.0378], ["C", 0.4488, 0.1519, 0.038], ["C", 0.35, 0.4488, 0.0345], ["C", 0.6423, 0.5509, 0.0304], ["C", 0.544, 0.8567, 0.0363], ["C", 0.8512, 0.9476, 0.038], ["C", 0.7578, 0.2444, 0.036], ["C", 0.0462, 0.3452, 0.034], ["C", 0.9404, 0.6449, 0.0311], ["C", 0.2504, 0.7529, 0.0346], ["Si", 0.0054, 0.9827, 0.0039], ["Si", 0.2942, 0.1154, 0.0041], ["Si", 0.1964, 0.4009, 0.0017], ["Si", 0.4995, 0.466, 0.9967], ["Si", 0.3903, 0.8346, 0.9997], ["Si", 0.6964, 0.9124, 0.0045], ["Si", 0.6056, 0.1871, 0.0054], ["Si", 0.9092, 0.2658, 0.997], ["Si", 0.7748, 0.6251, 0.9914], ["Si", 0.0993, 0.6955, 0.0014], ["O", 0.2604, 0.7542, 0.4475], ["Ga", 0.8398, 0.0767, 0.5058], ["O", 0.5504, 0.4344, 0.7991], ["O", 0.0269, 0.8759, 0.8541], ["O", 0.1201, 0.8706, 0.6641], ["O", 0.2541, 0.2042, 0.6581], ["O", 0.5896, 0.7673, 0.7386], ["O", 0.6109, 0.2826, 0.471], ["O", 0.4758, 0.1518, 0.5981], ["O", 0.967, 0.1422, 0.5472], ["O", 0.9548, 0.3744, 0.6059], ["O", 0.7022, 0.0143, 0.7335], ["O", 0.6479, 0.5867, 0.6005], ["Al", 0.6298, 0.3455, 0.6833], ["O", 0.1906, 0.1066, 0.8182], ["Ga", 0.4269, 0.5454, 0.8233], ["O", 0.2107, 0.5257, 0.6211], ["O", 0.961, 0.1165, 0.9765], ["Ga", 0.0473, 0.3077, 0.557], ["O", 0.832, 0.533, 0.4809], ["O", 0.8831, 0.8991, 0.5748], ["Ga", 0.1015, 0.5336, 0.8571], ["O", 0.3368, 0.9798, 0.9767], ["O", 0.5211, 0.836, 0.4478], ["Ga", 0.5676, 0.9527, 0.523], ["Ga", 0.6423, 0.2317, 0.5817], ["Al", 0.9941, 0.0215, 0.5899], ["O", 0.5026, 0.6187, 0.8735], ["O", 0.0739, 0.8742, 0.7642], ["O", 0.7913, 0.276, 0.7082], ["O", 0.1808, 0.9989, 0.5869], ["Al", 0.0953, 0.0531, 0.7728], ["Al", 0.7807, 0.1669, 0.7521], ["O", 0.9751, 0.1075, 0.6407], ["Al", 0.1793, 0.8465, 0.8773], ["O", 0.6915, 0.9759, 0.4764], ["O", 0.8592, 0.2553, 0.4738], ["Ga", 0.511, 0.0294, 0.7267], ["O", 0.1556, 0.7056, 0.5429], ["Al", 0.8048, 0.4896, 0.5938], ["O", 0.6748, 0.8059, 0.6448], ["Ga", 0.3716, 0.0273, 0.8261], ["O", 0.8708, 0.5752, 0.6469], ["Al", 0.5893, 0.2914, 0.83], ["O", 0.2343, 0.2879, 0.56], ["O", 0.1703, 0.3524, 0.7698], ["Ga", 0.3172, 0.1269, 0.5644], ["Ga", 0.0396, 0.7939, 0.7096], ["O", 0.3389, 0.9086, 0.8698], ["Ga", 0.7629, 0.7656, 0.5865], ["O", 0.853, 0.1149, 0.8835], ["Ga", 0.1864, 0.5398, 0.7548], ["O", 0.8764, 0.6263, 0.5611], ["O", 0.6945, 0.1737, 0.8037], ["Ga", 0.6163, 0.5024, 0.9087], ["O", 0.6173, 0.5479, 0.4481], ["O", 0.7444, 0.7839, 0.976], ["O", 0.9864, 0.3999, 0.8676], ["O", 0.154, 0.5498, 0.9763], ["Al", 0.7359, 0.8502, 0.7532], ["O", 0.4785, 0.3747, 0.6459], ["O", 0.0777, 0.3541, 0.4471], ["O", 0.7259, 0.3743, 0.5511], ["Ga", 0.1463, 0.0512, 0.6664], ["Al", 0.517, 0.6511, 0.5676], ["O", 0.4138, 0.6629, 0.6767], ["Al", 0.8995, 0.2673, 0.6565], ["O", 0.0936, 0.6154, 0.7086], ["O", 0.435, 0.7525, 0.958], ["O", 0.0085, 0.6861, 0.4628], ["O", 0.2743, 0.4505, 0.8486], ["O", 0.4285, 0.1355, 0.4474], ["Ga", 0.4887, 0.6147, 0.731], ["O", 0.6855, 0.0896, 0.5453], ["O", 0.565, 0.3212, 0.9779], ["Ga", 0.2546, 0.2854, 0.8191], ["O", 0.1927, 0.6737, 0.8939], ["Al", 0.1897, 0.2921, 0.7104], ["O", 0.2475, 0.2564, 0.9769], ["O", 0.3469, 0.4507, 0.4467], ["O", 0.9363, 0.9672, 0.4678], ["O", 0.8803, 0.3453, 0.9534], ["Ga", 0.0508, 0.5157, 0.6554], ["Al", 0.3547, 0.5011, 0.6563], ["Ga", 0.7405, 0.6634, 0.6808], ["O", 0.4026, 0.77, 0.5962], ["O", 0.2973, 0.4411, 0.7073], ["Al", 0.9922, 0.6252, 0.517], ["O", 0.418, 0.9761, 0.7732], ["Al", 0.431, 0.1889, 0.6537], ["O", 0.5189, 0.2112, 0.7055], ["Ga", 0.2629, 0.8431, 0.5617], ["O", 0.0552, 0.8424, 0.9756], ["O", 0.7522, 0.5606, 0.9436], ["Ga", 0.4814, 0.8197, 0.6493], ["Ga", 0.3681, 0.6482, 0.9156], ["O", 0.6186, 0.7849, 0.5441], ["O", 0.3795, 0.9768, 0.5308], ["O", 0.8124, 0.8646, 0.8055], ["Ga", 0.8339, 0.0502, 0.8307], ["O", 0.3512, 0.624, 0.7741], ["O", 0.6493, 0.0505, 0.9776], ["Ga", 0.8617, 0.2962, 0.8959], ["O", 0.8546, 0.7613, 0.7204], ["O", 0.1512, 0.1168, 0.7242], ["Al", 0.7354, 0.3832, 0.4948], ["O", 0.4266, 0.209, 0.8382], ["O", 0.4117, 0.5352, 0.5438], ["Al", 0.9845, 0.7902, 0.8069], ["O", 0.9298, 0.1149, 0.7811], ["O", 0.4368, 0.9882, 0.6719], ["O", 0.0366, 0.3514, 0.6855], ["O", 0.7248, 0.2907, 0.6332], ["O", 0.4534, 0.5021, 0.9459], ["O", 0.1684, 0.0563, 0.4474], ["O", 0.0635, 0.6253, 0.8052], ["Ga", 0.236, 0.5236, 0.5581], ["O", 0.6373, 0.5175, 0.7051], ["O", 0.6736, 0.3521, 0.879], ["O", 0.0784, 0.4674, 0.5276]]}, "structure_after_r2scan": {"lattice_angstrom": [[8.708, 4.354, 0.0], [-4.354, 8.708, 0.0], [0.0, 0.0, 30.826]], "sites_fractional": [["Si", 0.0266, 0.0019, 0.4255], ["Si", 0.3011, 0.0994, 0.4176], ["Si", 0.2105, 0.4034, 0.4189], ["Si", 0.4851, 0.4989, 0.4191], ["Si", 0.3956, 0.7984, 0.4177], ["Si", 0.6714, 0.9038, 0.4281], ["Si", 0.5718, 0.2069, 0.427], ["Si", 0.9325, 0.3003, 0.4264], ["Si", 0.7763, 0.582, 0.4308], ["Si", 0.1185, 0.7076, 0.425], ["C", 0.2528, 0.2515, 0.385], ["C", 0.3505, 0.9495, 0.3846], ["C", 0.4458, 0.6493, 0.3848], ["C", 0.5445, 0.3491, 0.387], ["C", 0.6474, 0.0565, 0.3914], ["C", 0.7522, 0.7512, 0.3961], ["C", 0.8485, 0.4448, 0.3922], ["C", 0.9559, 0.1477, 0.3906], ["C", 0.0557, 0.8506, 0.3894], ["C", 0.1507, 0.5549, 0.3879], ["Si", 0.1003, 0.2, 0.3524], ["Si", 0.1995, 0.8995, 0.3517], ["Si", 0.2973, 0.6006, 0.3512], ["Si", 0.4005, 0.2998, 0.351], ["Si", 0.5024, 0.0022, 0.3525], ["Si", 0.6019, 0.6998, 0.354], ["Si", 0.7, 0.3971, 0.3541], ["Si", 0.8008, 0.1007, 0.3554], ["Si", 0.9007, 0.8004, 0.3562], ["Si", 0.9979, 0.5014, 0.3544], ["C", 0.15, 0.05, 0.3178], ["C", 0.45, 0.15, 0.3178], ["C", 0.35, 0.45, 0.3178], ["C", 0.65, 0.55, 0.3178], ["C", 0.55, 0.85, 0.3178], ["C", 0.85, 0.95, 0.3178], ["C", 0.75, 0.25, 0.3178], ["C", 0.05, 0.35, 0.3178], ["C", 0.95, 0.65, 0.3178], ["C", 0.25, 0.75, 0.3178], ["Si", 0.0, 0.0, 0.2825], ["Si", 0.3, 0.1, 0.2825], ["Si", 0.2, 0.4, 0.2825], ["Si", 0.5, 0.5, 0.2825], ["Si", 0.4, 0.8, 0.2825], ["Si", 0.7, 0.9, 0.2825], ["Si", 0.6, 0.2, 0.2825], ["Si", 0.9, 0.3, 0.2825], ["Si", 0.8, 0.6, 0.2825], ["Si", 0.1, 0.7, 0.2825], ["C", 0.25, 0.25, 0.2472], ["C", 0.35, 0.95, 0.2472], ["C", 0.45, 0.65, 0.2472], ["C", 0.55, 0.35, 0.2472], ["C", 0.65, 0.05, 0.2472], ["C", 0.75, 0.75, 0.2472], ["C", 0.85, 0.45, 0.2472], ["C", 0.95, 0.15, 0.2472], ["C", 0.05, 0.85, 0.2472], ["C", 0.15, 0.55, 0.2472], ["Si", 0.1, 0.2, 0.2119], ["Si", 0.2, 0.9, 0.2119], ["Si", 0.3, 0.6, 0.2119], ["Si", 0.4, 0.3, 0.2119], ["Si", 0.5, 1.0, 0.2119], ["Si", 0.6, 0.7, 0.2119], ["Si", 0.7, 0.4, 0.2119], ["Si", 0.8, 0.1, 0.2119], ["Si", 0.9, 0.8, 0.2119], ["Si", 1.0, 0.5, 0.2119], ["C", 0.15, 0.05, 0.1766], ["C", 0.45, 0.15, 0.1766], ["C", 0.35, 0.45, 0.1766], ["C", 0.65, 0.55, 0.1766], ["C", 0.55, 0.85, 0.1766], ["C", 0.85, 0.95, 0.1766], ["C", 0.75, 0.25, 0.1766], ["C", 0.05, 0.35, 0.1766], ["C", 0.95, 0.65, 0.1766], ["C", 0.25, 0.75, 0.1766], ["Si", 0.0, 0.0, 0.1412], ["Si", 0.3, 0.1, 0.1412], ["Si", 0.2, 0.4, 0.1412], ["Si", 0.5, 0.5, 0.1412], ["Si", 0.4, 0.8, 0.1412], ["Si", 0.7, 0.9, 0.1412], ["Si", 0.6, 0.2, 0.1412], ["Si", 0.9, 0.3, 0.1412], ["Si", 0.8, 0.6, 0.1412], ["Si", 0.1, 0.7, 0.1412], ["C", 0.25, 0.25, 0.1059], ["C", 0.35, 0.95, 0.1059], ["C", 0.45, 0.65, 0.1059], ["C", 0.55, 0.35, 0.1059], ["C", 0.65, 0.05, 0.1059], ["C", 0.75, 0.75, 0.1059], ["C", 0.85, 0.45, 0.1059], ["C", 0.95, 0.15, 0.1059], ["C", 0.05, 0.85, 0.1059], ["C", 0.15, 0.55, 0.1059], ["Si", 0.0987, 0.1995, 0.0713], ["Si", 0.2011, 0.8997, 0.0715], ["Si", 0.303, 0.6016, 0.0696], ["Si", 0.4005, 0.3016, 0.0715], ["Si", 0.4981, 0.0022, 0.0724], ["Si", 0.5962, 0.7004, 0.0692], ["Si", 0.7031, 0.4002, 0.0687], ["Si", 0.8035, 0.0985, 0.072], ["Si", 0.8987, 0.7956, 0.0706], ["Si", 0.9958, 0.4974, 0.0688], ["C", 0.1504, 0.0493, 0.0376], ["C", 0.4496, 0.1518, 0.0376], ["C", 0.3519, 0.4493, 0.0337], ["C", 0.6449, 0.551, 0.0304], ["C", 0.545, 0.8574, 0.0363], ["C", 0.8518, 0.9477, 0.0378], ["C", 0.759, 0.2448, 0.0353], ["C", 0.0477, 0.3453, 0.0341], ["C", 0.9426, 0.6458, 0.0314], ["C", 0.2523, 0.7529, 0.0341], ["Si", 0.006, 0.9826, 0.0038], ["Si", 0.2945, 0.1151, 0.0038], ["Si", 0.1973, 0.4008, 0.0014], ["Si", 0.5037, 0.467, 0.9967], ["Si", 0.3928, 0.8356, 0.9996], ["Si", 0.6973, 0.9121, 0.0044], ["Si", 0.6067, 0.1869, 0.005], ["Si", 0.9125, 0.2661, 0.9969], ["Si", 0.7809, 0.6262, 0.9927], ["Si", 0.1009, 0.6956, 0.0012], ["O", 0.2657, 0.7545, 0.4468], ["Ga", 0.8594, 0.0785, 0.5047], ["O", 0.5824, 0.4386, 0.7972], ["O", 0.0604, 0.8849, 0.8528], ["O", 0.1579, 0.8699, 0.6646], ["O", 0.2884, 0.2045, 0.6578], ["O", 0.6208, 0.7716, 0.7401], ["O", 0.619, 0.2819, 0.4709], ["O", 0.5044, 0.1548, 0.5982], ["O", 0.9962, 0.1416, 0.5452], ["O", 0.9818, 0.3724, 0.604], ["O", 0.7384, 0.0149, 0.7333], ["O", 0.6809, 0.5871, 0.6006], ["Al", 0.665, 0.3456, 0.6837], ["O", 0.2245, 0.1084, 0.8179], ["Ga", 0.4594, 0.5476, 0.8229], ["O", 0.2461, 0.5238, 0.6212], ["O", 0.9619, 0.1159, 0.9764], ["Ga", 0.0724, 0.3093, 0.5544], ["O", 0.8327, 0.5291, 0.4781], ["O", 0.9199, 0.8954, 0.5754], ["Ga", 0.1323, 0.5337, 0.8574], ["O", 0.3362, 0.9798, 0.976], ["O", 0.5261, 0.8384, 0.4474], ["Ga", 0.5929, 0.9517, 0.5234], ["Ga", 0.6728, 0.2299, 0.5823], ["Al", 0.0236, 0.0251, 0.5889], ["O", 0.5327, 0.6197, 0.8731], ["O", 0.1111, 0.8727, 0.7642], ["O", 0.8274, 0.2778, 0.7083], ["O", 0.2108, 0.0028, 0.5884], ["Al", 0.1327, 0.0519, 0.7723], ["Al", 0.8175, 0.1675, 0.7519], ["O", 0.0077, 0.1076, 0.64], ["Al", 0.2092, 0.8522, 0.8779], ["O", 0.7016, 0.9797, 0.475], ["O", 0.8669, 0.2525, 0.4738], ["Ga", 0.5472, 0.0294, 0.7266], ["O", 0.1915, 0.706, 0.5455], ["Al", 0.8366, 0.4907, 0.5918], ["O", 0.7089, 0.8068, 0.6445], ["Ga", 0.4059, 0.0302, 0.8261], ["O", 0.9066, 0.5751, 0.6452], ["Al", 0.6238, 0.2954, 0.8284], ["O", 0.2608, 0.2907, 0.5598], ["O", 0.2024, 0.3527, 0.7693], ["Ga", 0.3457, 0.1303, 0.5651], ["Ga", 0.0751, 0.7942, 0.7098], ["O", 0.3702, 0.9086, 0.8688], ["Ga", 0.7949, 0.7663, 0.5857], ["O", 0.8845, 0.1166, 0.8824], ["Ga", 0.2207, 0.5393, 0.7543], ["O", 0.9054, 0.6266, 0.5594], ["O", 0.7317, 0.1782, 0.803], ["Ga", 0.6374, 0.4972, 0.9103], ["O", 0.6147, 0.5515, 0.4469], ["O", 0.7448, 0.7829, 0.9762], ["O", 0.024, 0.394, 0.8681], ["O", 0.1543, 0.5496, 0.9762], ["Al", 0.7713, 0.8499, 0.7525], ["O", 0.5134, 0.3757, 0.6465], ["O", 0.0786, 0.3547, 0.4464], ["O", 0.75, 0.3732, 0.5513], ["Ga", 0.1797, 0.0513, 0.6651], ["Al", 0.5489, 0.6507, 0.5679], ["O", 0.4496, 0.6622, 0.6773], ["Al", 0.9315, 0.2672, 0.6556], ["O", 0.1257, 0.6148, 0.7086], ["O", 0.4444, 0.7595, 0.9574], ["O", 0.0234, 0.6852, 0.4661], ["O", 0.3057, 0.4534, 0.8473], ["O", 0.4314, 0.1383, 0.447], ["Ga", 0.5262, 0.6156, 0.7316], ["O", 0.7146, 0.0851, 0.5466], ["O", 0.5666, 0.3208, 0.9772], ["Ga", 0.2866, 0.2871, 0.8189], ["O", 0.2191, 0.6774, 0.8927], ["Al", 0.2212, 0.2919, 0.7098], ["O", 0.248, 0.2561, 0.9765], ["O", 0.3476, 0.4505, 0.4462], ["O", 0.9462, 0.9607, 0.4684], ["O", 0.8946, 0.3459, 0.9526], ["Ga", 0.0857, 0.5169, 0.6551], ["Al", 0.3897, 0.5016, 0.6568], ["Ga", 0.7776, 0.6628, 0.6791], ["O", 0.4361, 0.7697, 0.5972], ["O", 0.329, 0.4403, 0.7069], ["Al", 0.035, 0.6369, 0.5203], ["O", 0.445, 0.9843, 0.772], ["Al", 0.4655, 0.1898, 0.6543], ["O", 0.5542, 0.2119, 0.7057], ["Ga", 0.2947, 0.8451, 0.5644], ["O", 0.0562, 0.8424, 0.9756], ["O", 0.7701, 0.5607, 0.9446], ["Ga", 0.5163, 0.8193, 0.65], ["Ga", 0.3956, 0.6539, 0.9139], ["O", 0.6487, 0.7851, 0.5441], ["O", 0.4067, 0.9776, 0.5325], ["O", 0.8474, 0.8627, 0.8047], ["Ga", 0.8722, 0.0479, 0.8302], ["O", 0.3839, 0.6247, 0.7734], ["O", 0.6504, 0.05, 0.9772], ["Ga", 0.8902, 0.2975, 0.8956], ["O", 0.8883, 0.7628, 0.7188], ["O", 0.1817, 0.1171, 0.7232], ["Al", 0.7455, 0.3808, 0.4947], ["O", 0.4612, 0.2129, 0.8366], ["O", 0.4458, 0.5337, 0.5436], ["Al", 0.0194, 0.7908, 0.8069], ["O", 0.9659, 0.1108, 0.7803], ["O", 0.4738, 0.9893, 0.6715], ["O", 0.0701, 0.3513, 0.6836], ["O", 0.7556, 0.2816, 0.634], ["O", 0.4686, 0.5061, 0.9449], ["O", 0.1714, 0.0574, 0.4468], ["O", 0.0942, 0.625, 0.8055], ["Ga", 0.2712, 0.5125, 0.5582], ["O", 0.6747, 0.5195, 0.7048], ["O", 0.7034, 0.3563, 0.8776], ["O", 0.1101, 0.4709, 0.5269]]}, "definitions": "The barrier for holes is the channel's valence edge less the insulator's, and that for electrons is the insulator's conduction edge less the channel's. By our own rule, the glass's valence edge passes over one filled level for every 20 anions, which in oxides usually puts it 0.2 to 0.7 eV under the highest, and with nitrogen can put it further. Its conduction edge passes over up to as many empty levels that are spread over fewer than ten atoms.", "run_times": ["r²SCAN and HSE06 on the channel's crystal in our DFT code (8 atoms): 9 s on 16 vCPUs (AMD EPYC).", "melt, quench and vibrations of the glass with PET-MAD, 6 runs (125 atoms): 1,431 to 3,516 s each on 4 vCPUs (AMD EPYC, Intel Xeon).", "r²SCAN relaxation of the glass in our DFT code, 6 runs (125 atoms): 185 to 654 s each on 16 vCPUs (AMD EPYC, Intel Xeon).", "levels of the glass in our DFT code, once with HSE06 and twice with dielectric-dependent PBE0, 6 runs (125 atoms): 289 to 630 s each on 16 vCPUs (AMD EPYC, Intel Xeon).", "melt and quench of the insulator on the channel with PET-MAD, 10 runs (250 atoms): 720 to 1,575 s each on 16 vCPUs (AMD EPYC, Intel Xeon).", "r²SCAN relaxation of the stack in our DFT code, 10 runs (250 atoms): 101 to 225 s each on 16 vCPUs (AMD EPYC, Intel Xeon)."]}